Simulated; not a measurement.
{"formula": "SrAg2Ga", "space_group": "Pnma", "property": "orbital make-up of the electronic states", "method": {"name": "r²SCAN, with Löwdin's projections of the states", "program": "our DFT code", "known_error": "In our tests on 61 crystals, our DFT code and VASP agreed within 0.05 eV on a centre and 1 point on a share nine times in ten, but another choice of orbitals often changes a share by 10 to 60% of itself, and typically moves a centre by 0.1 eV, or by 0.3 for an early metal's d and 0.7 for a metal's p."}, "notes": ["Our DFT code projects the states on free atoms' orbitals, made orthogonal by Löwdin's method, and our own script averages over energy, so counts and shares are approximate.", "A shell's centre is the mean energy of the middle 80% of its filled states, over all its element's atoms, and its marks are the means around their 10% and 90% points. Its count includes its share of the bonds, so a formally empty shell has one too.", "Energies are from the Fermi level, and states are counted down to −12 eV, or −17 for Ga 4s and Ga 4p. A shell may have gaps between its marks, so its centre is a mean and needn't be a level. Weight in a distant band can pull a mark far out, and the centre too.", "Densities of states are of both spins, and are converged to about 5%, except beside narrow peaks and in dips. Those at the Fermi level are averaged over about 0.1 eV, so beside a steep edge they take in its tail.", "The rest of the states lies in shells that aren't named, such as most elements' outer s, or in no orbital, as between the atoms. Most metals' empty p shells aren't projected on, so their neighbours' counts and shares take in part of that weight.", "The empty d shell of Sr is projected on for the shares, and not for the counts.", "The d shell of Sr is wide enough to take in part of the neighbours' states, so its weight at the Fermi level can be too high."], "caution": "The crystal's structure or ground state is in some doubt; see the notes after the results.", "structure": {"cell": {"a": 8.119, "b": 7.324, "c": 6.084}, "sites": [["Sr", "4c", 0.03, 0.25, 0.1402], ["Ag", "8d", 0.173, 0.057, 0.5902], ["Ga", "4c", 0.3699, 0.25, 0.8579]], "relaxed_in": "r²SCAN", "starting_structure": "a calculated one from the Alexandria database"}, "values": {"filled_shells": {"Ag 4d": {"electrons_per_atom": 9.8, "centre_eV": -5.17, "lower_mark_eV": -5.8, "upper_mark_eV": -4.5}, "Ga 4s": {"electrons_per_atom": 1.5, "centre_eV": -6.43, "lower_mark_eV": -8.1, "upper_mark_eV": -1.9}, "Ga 4p": {"electrons_per_atom": 3.0, "centre_eV": -2.25, "lower_mark_eV": -5.6, "upper_mark_eV": -0.4}}, "states_at_the_fermi_level_per_eV_per_atom": 0.32, "mean_states_per_eV_per_atom_in_ranges_from_the_fermi_level": {"−1.5 to 0 eV": 0.37, "−0.3 to 0 eV": 0.31, "0 to 0.3 eV": 0.37, "0 to 1.5 eV": 0.43}, "shares_at_the_fermi_level_percent": {"Ga 4p": 45, "Sr 4d": 29, "Ag 4d": 7, "Ga 4s": 2, "the rest": 18}, "states_at_the_fermi_level_per_eV_per_atom_of_its_element": {"Sr 4d": 0.37, "Ag 4d": 0.046, "Ga 4s": 0.024, "Ga 4p": 0.58}}, "ground_state": {"method": "r²SCAN", "program": "our DFT code", "energy_above_hull_meV_per_atom": 49, "magnetic_order": "none"}, "notes_on_the_results": {"notes": ["Within 1.5 eV of the Fermi level the density of states, per eV and atom and averaged over about 0.1 eV, is highest (0.52) at +1.35 eV. Within 1.5 eV of the Fermi level it is lowest (0.30) at −0.05 eV.", "The remaining notes are on the crystal's structure and ground state.", "Learned potentials relaxed some other structures of this formula and put them higher, and DFT didn't calculate them, so one may still be lower."]}, "run_times": {"this_property": ["Our DFT code, r²SCAN single point with density of states, 2 runs (16 atoms, 150 k-points, 792-point k-mesh for the density of states): 74 s to 1.7 min each on 16 vCPUs (Intel Xeon).", "Of these, the runs added for the analysis of the shells (methods run: r²SCAN) used 27 vCPU-minutes.", "Of these, the runs added for the analysis of the Fermi level (methods run: r²SCAN) used 20 vCPU-minutes.", "A calculation may also rest on runs that weren't added for it."]}}